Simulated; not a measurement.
{"formula": "K3Ca2TaO6", "space_group": "C2/m", "property": "electric field gradients and quadrupole couplings", "method": {"name": "r²SCAN", "program": "dft", "known_error": "In our tests on 74 crystals, 83 quadrupole couplings of various elements lay typically 10% from the measured ones, and within 25% four times in five, though small ones can be far off."}, "notes": ["The gradients are for atoms at rest. Vzz is the tensor's principal value of largest size. A coupling is the size of eQVzz/h, for the isotope's tabulated quadrupole moment Q (Stone, IAEA, INDC(NDS)-0833, 2021). A site's number counts its element's sites in the structure's order.", "Spin–orbit coupling is left out, which can move the gradients at and beside Ta. In our tests it moved some heavy elements' by next to nothing, and Bi's in Bi₂Se₃ by over half.", "The remaining notes are on the crystal's structure and ground state.", "In a wide-gap oxide of Ti, V, Nb, Ta, Mo or W, the gap in r²SCAN is typically 0 to 15% below the measured edge of absorption, by our tests."], "values": {"sites": {"K1": {"Vzz_1e21_V_per_m2": -6.15, "asymmetry": 0.13, "Vzz_axis": "at 34° to its shortest bond (to O)", "isotope": "39K", "quadrupole_coupling_size_MHz": 8.97, "highest_NQR_line_MHz": 4.5}, "K2": {"Vzz_1e21_V_per_m2": -5.07, "asymmetry": 0.11, "Vzz_axis": "at 32° to its shortest bond (to O)", "isotope": "39K", "quadrupole_coupling_size_MHz": 7.39, "highest_NQR_line_MHz": 3.7}, "Ca": {"Vzz_1e21_V_per_m2": 3.36, "asymmetry": 0.02, "isotope": "43Ca", "quadrupole_coupling_size_MHz": 3.32, "highest_NQR_line_MHz": 0.711}, "Ta": {"Vzz_1e21_V_per_m2": 8.29, "asymmetry": 0.01, "isotope": "181Ta", "quadrupole_coupling_size_MHz": 635, "highest_NQR_line_MHz": 136}, "O1": {"Vzz_1e21_V_per_m2": 1.21, "asymmetry": 0.02, "isotope": "17O", "quadrupole_coupling_size_MHz": 0.751, "highest_NQR_line_MHz": 0.225}, "O2": {"Vzz_1e21_V_per_m2": 1.24, "asymmetry": 0.02, "isotope": "17O", "quadrupole_coupling_size_MHz": 0.769, "highest_NQR_line_MHz": 0.231}}}, "structure": {"cell": {"a": 5.83, "b": 10.084, "c": 6.398, "beta": 107.72}, "sites": [["K", "2a", 0, 0, 0], ["K", "4g", 0, 0.3303, 0], ["Ca", "4h", 0, 0.1665, 0.5], ["Ta", "2d", 0, 0.5, 0.5], ["O", "4i", 0.2728, 0, 0.6847], ["O", "8j", 0.2063, 0.3552, 0.6841]], "relaxed_in": "r²SCAN", "starting_structure": "a calculated one from the Alexandria database"}, "ground_state": {"method": "r²SCAN", "program": "dft", "energy_above_hull_meV_per_atom": 0, "magnetic_order": "none"}, "run_times": {"this_property": ["r²SCAN single point with electric field gradients (12 atoms, 245 k-points): 17 s on 4 vCPUs (Intel Xeon)."]}}